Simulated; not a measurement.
{"material": "amorphous SiO₂/largely crystalline HfO₂ with an oxide layer of 50% Gd and 50% P", "family": "dipole layers between amorphous silica and largely crystalline hafnia", "design": {"dopant": "P", "codopant": "Gd", "share": 50}, "added_cations_1e14_per_cm2": {"Gd": 3.63, "P": 3.63}, "method": "Learned potentials made this structure. NEP89 quenched the two films, and PET-MAD relaxed them, and then, with every mass set to 25 u, melted the middle of the stack at 5000 K, held it at 3200 K for 4.5 ps, cooled it to 1400 K in 9 ps and then to 100 K, and relaxed it. r²SCAN in VASP at 420 eV (PAW, Γ point, dipole correction) then relaxed it for up to 12 steps, towards 0.12 eV/Å. Atoms tagged 0 stayed where the potentials put them, and those tagged 2 moved as one body. A threshold shift is the vacuum step of a blank, which is the same stack with a layer of HfO₂, less this stack's. The learned potential is poor for open 4f shells, so it melted Y in place of Gd, and only the DFT relaxation tells the two apart. There Gd is trivalent, with its 4f electrons held in the core, so their levels are left out of the gap. In trials with P alone, no chain of bonds joined the silica to the hafnia in 3 of 16 cells. The shift of such a cell is that of two separate faces with the oxide between them, and not of a bonded gate stack. Our DFT code has no PAW file of Eu, Gd or Yb with 4f in the core, so VASP calculated these cells. The undoped ones are our DFT code's.", "check_against_measurements": "This method missed its check: for six elements, differences between mean shifts were 0.32 V off, where 0.25 was allowed and predicting no change gives 0.44. That supports a large change's direction, and not its size. The other quantities are unchecked. Measured with Gd alone, in other stacks: about −0.35 V from a cap of unknown dose, though +0.11 V without the gate's silicon overlayer (Caraveo-Frescas et al., Applied Physics Letters, 2012). No measured shift was compared for P.", "limits": "There is no silicon channel, gate metal or fixed charge, and the layer was put at the interface by hand. The potentials have no explicit long-range electrostatics. PET-MAD's energies favour large dipoles more than r²SCAN's do, so it probably exaggerates differences between layers. The slab's free faces can set its gap. The melt's height is fixed by an assumed volume for each oxide, which the added thickness mostly repeats.", "note": "This is one small glass. Its step scatters from glass to glass by 0.6 to 1.2 V, depending on the layer, so only the mean of many is a prediction. A state's shares are of its weight inside VASP's PAW spheres, and another division would give other shares.", "zero_of_the_shifts": "The blank only adds HfO₂ to HfO₂, which should shift nothing, yet its vacuum step lies 0.26 ± 0.05 V from that of the stack with no layer, for an unknown cause. So the zero of these shifts is unsure by about that much, and those from the blank were mostly more negative than the measured ones.", "threshold_shift_of_all_cells_V": {"mean": -0.364, "standard_error": 0.089, "cells": 127, "mean_from_the_stack_with_no_layer": -0.092}, "r2SCAN": {"vacuum_step_hafnia_less_silica_eV": -1.42, "slab_gap_eV": 4.034, "highest_filled_state_shares": {"O": 0.94, "Si": 0.01, "Hf": 0.0, "P": 0.0, "Gd": 0.06}, "lowest_empty_state_shares": {"O": 0.14, "Si": 0.0, "Hf": 0.86, "P": 0.0, "Gd": 0.0}, "threshold_shift_V": 0.686, "largest_force_left_eV_per_angstrom": 1.102, "dopants": {"Gd": {"effective_coordination_number": 5.27, "oxygen_bond_angstrom": 2.272, "share_of_its_oxygens_on_Si": 0.63, "share_of_its_oxygens_on_Hf": 0.21}, "P": {"effective_coordination_number": 3.96, "oxygen_bond_angstrom": 1.534, "share_of_its_oxygens_on_Si": 0.38, "share_of_its_oxygens_on_Hf": 0.38}}, "Si_O_Si_bridges": 40, "oxygens_on_one_Si": 16, "O_O_bonds": 0}, "structure_from_the_learned_potentials": {"cell_angstrom": [10.5, 10.5, 30.0], "elements": "O O Si O O O O O O O Si O O O Si Si O O Si Si O O Si Si O O Si O Si Si O Si Si Si Si Si O Si Si O Si O Si O O O O O Si O O O O O O Si O O O O O O O Si O O Si O O O O O O Hf Hf Hf O O O Hf O O O O O Hf O O O Hf Hf Hf O O O Hf O O O O O Hf O O O O O O O Hf O O O O Hf O Hf O O Hf Hf O O O Hf O O O O O Hf O Hf Hf Hf Hf O Hf O O O Hf O Hf P O Gd O Gd O O O P O O Gd Gd P O O O O O P O O O O", "tags": "101000101101001011110110100000111000111111111010111100001000001000010111221122212111221111121222212112122121221211111212211122222221111211122221111111111111111111111111", "positions_angstrom": [[8.405, 8.827, 10.071], [10.096, 2.97, 6.167], [1.285, 10.148, 11.464], [10.276, 7.886, 8.291], [8.275, 9.634, 7.647], [0.673, 5.413, 7.409], [0.845, 6.163, 9.8], [6.567, 9.819, 5.502], [3.04, 6.28, 10.684], [1.724, 1.224, 11.723], [7.968, 6.648, 6.516], [6.488, 6.201, 13.482], [10.433, 0.871, 7.712], [6.603, 4.826, 8.508], [5.968, 7.152, 12.247], [10.237, 1.318, 6.157], [6.557, 3.62, 14.432], [9.302, 9.331, 15.268], [10.283, 8.277, 15.889], [1.679, 5.307, 10.972], [8.426, 7.992, 5.66], [4.016, 1.783, 11.065], [7.991, 3.031, 13.919], [3.906, 7.888, 8.066], [0.244, 10.021, 12.657], [9.047, 0.356, 5.533], [1.273, 0.52, 8.543], [5.052, 3.951, 6.687], [8.095, 9.594, 6.034], [8.754, 8.41, 8.599], [5.611, 3.861, 10.663], [3.426, 7.805, 11.004], [5.166, 2.404, 10.162], [2.573, 0.771, 6.003], [4.541, 2.48, 7.138], [5.128, 10.182, 6.168], [2.374, 8.915, 11.566], [2.469, 2.238, 10.714], [8.209, 8.94, 11.661], [6.71, 8.582, 12.15], [6.616, 5.004, 10.12], [4.403, 7.572, 12.328], [5.838, 5.058, 14.516], [2.436, 3.838, 10.859], [1.452, 5.838, 12.544], [2.347, 10.496, 7.439], [8.7, 1.788, 14.587], [4.578, 6.407, 7.917], [9.412, 3.768, 10.178], [0.032, 4.342, 11.16], [6.229, 6.392, 10.82], [8.134, 4.689, 10.577], [7.896, 7.128, 8.085], [5.435, 1.147, 6.849], [3.135, 2.264, 6.341], [9.962, 4.317, 7.13], [8.983, 2.162, 10.536], [4.354, 2.448, 8.744], [2.32, 7.533, 7.828], [6.473, 6.124, 6.159], [8.878, 5.3, 6.406], [1.109, 0.936, 5.322], [4.08, 8.405, 9.612], [0.96, 6.769, 8.303], [9.624, 3.639, 8.576], [4.681, 8.892, 7.053], [5.628, 5.337, 7.31], [1.864, 1.878, 9.234], [3.78, 10.468, 5.243], [9.162, 7.902, 12.357], [1.664, 5.55, 18.801], [0.908, 10.08, 9.831], [5.713, 5.632, 22.746], [6.968, 2.13, 24.327], [8.407, 3.764, 19.327], [5.878, 2.121, 20.607], [8.436, 5.634, 22.933], [5.714, 2.13, 22.745], [5.676, 0.381, 24.702], [3.201, 7.417, 19.407], [5.674, 7.387, 24.702], [1.782, 3.95, 20.755], [4.574, 2.166, 19.047], [2.118, 1.707, 19.558], [0.421, 3.882, 24.694], [9.552, 7.382, 23.22], [3.246, 10.185, 17.058], [9.753, 3.907, 21.045], [9.456, 5.626, 19.142], [3.554, 0.339, 19.035], [8.496, 0.452, 19.614], [6.97, 9.129, 24.327], [7.136, 0.382, 21.052], [3.188, 2.133, 22.942], [5.716, 9.127, 22.744], [9.55, 3.882, 23.219], [0.422, 0.382, 24.695], [4.568, 7.372, 21.107], [8.438, 9.131, 22.934], [4.523, 3.813, 21.044], [7.023, 7.194, 20.361], [4.3, 7.385, 23.232], [9.737, 7.434, 20.966], [8.117, 7.38, 24.75], [2.862, 3.882, 24.754], [6.637, 4.895, 18.592], [5.674, 3.884, 24.702], [4.214, 5.621, 19.221], [8.115, 3.882, 24.746], [1.713, 9.131, 24.327], [9.698, 2.133, 19.232], [0.42, 7.382, 24.695], [4.615, 8.97, 19.091], [1.677, 4.619, 15.608], [5.767, 5.576, 20.574], [7.077, 3.924, 20.826], [0.588, 2.268, 20.659], [0.464, 5.626, 22.738], [7.396, 6.991, 17.506], [1.714, 5.63, 24.326], [6.969, 5.632, 24.327], [2.215, 9.486, 19.727], [4.577, 0.352, 20.956], [7.264, 2.026, 19.059], [9.551, 0.383, 23.221], [3.186, 9.135, 22.941], [2.862, 0.383, 24.757], [3.186, 5.634, 22.94], [0.461, 2.13, 22.74], [8.117, 0.381, 24.749], [4.302, 0.383, 23.233], [10.055, 0.408, 21.128], [8.605, 7.703, 19.031], [0.579, 9.029, 20.684], [5.958, 9.058, 20.573], [4.302, 3.885, 23.23], [1.755, 7.264, 20.799], [3.166, 3.774, 19.252], [0.264, 6.932, 15.036], [0.463, 9.127, 22.74], [8.434, 2.131, 22.933], [1.715, 2.132, 24.326], [2.86, 7.382, 24.755], [0.535, 5.62, 20.522], [2.643, 8.917, 16.448], [9.826, 9.375, 19.165], [9.816, 5.993, 12.94], [8.183, 0.139, 11.785], [10.428, 0.548, 14.543], [3.244, 8.335, 15.19], [1.138, 9.303, 16.09], [9.921, 7.606, 17.329], [7.132, 5.524, 17.25], [0.387, 3.34, 17.242], [1.504, 2.035, 15.399], [0.118, 5.505, 17.053], [2.599, 6.303, 14.347], [1.634, 3.209, 16.345], [8.954, 4.279, 13.729], [2.876, 3.201, 17.28], [7.395, 2.418, 12.425], [4.283, 5.089, 14.299], [6.093, 5.475, 16.12], [7.783, 1.519, 11.272], [6.558, 1.454, 10.295], [2.555, 7.771, 17.485], [7.349, 9.354, 19.034], [8.381, 4.663, 16.984]]}, "structure_after_r2SCAN": {"cell_angstrom": [10.5, 10.5, 30.0], "elements": "O O Si O O O O O O O Si O O O Si Si O O Si Si O O Si Si O O Si O Si Si O Si Si Si Si Si O Si Si O Si O Si O O O O O Si O O O O O O Si O O O O O O O Si O O Si O O O O O O Hf Hf Hf O O O Hf O O O O O Hf O O O Hf Hf Hf O O O Hf O O O O O Hf O O O O O O O Hf O O O O Hf O Hf O O Hf Hf O O O Hf O O O O O Hf O Hf Hf Hf Hf O Hf O O O Hf O Hf P O Gd O Gd O O O P O O Gd Gd P O O O O O P O O O O", "tags": "101000101101001011110110100000111000111111111010111100001000001000010111221122212111221111121222212112122121221211111212211122222221111211122221111111111111111111111111", "positions_angstrom": [[8.424, 8.867, 10.066], [10.096, 2.97, 6.167], [1.136, 10.122, 11.392], [10.276, 7.886, 8.291], [8.275, 9.634, 7.647], [0.673, 5.413, 7.409], [0.858, 6.048, 9.79], [6.567, 9.819, 5.502], [3.052, 6.398, 10.804], [1.533, 1.196, 11.727], [7.968, 6.648, 6.516], [6.19, 6.058, 13.459], [10.433, 0.871, 7.712], [6.603, 4.826, 8.508], [5.946, 7.143, 12.249], [10.237, 1.318, 6.157], [6.146, 3.415, 14.001], [8.714, 8.776, 14.836], [9.67, 7.758, 15.584], [1.774, 5.362, 10.967], [8.426, 7.992, 5.66], [3.873, 1.785, 11.104], [7.68, 2.888, 13.963], [3.906, 7.888, 8.066], [-0.144, 9.868, 12.34], [9.047, 0.356, 5.533], [1.273, 0.52, 8.543], [5.052, 3.951, 6.687], [8.095, 9.594, 6.034], [8.754, 8.41, 8.599], [5.583, 3.808, 10.672], [3.426, 7.953, 11.033], [5.056, 2.362, 10.209], [2.573, 0.771, 6.003], [4.541, 2.48, 7.138], [5.128, 10.182, 6.168], [2.295, 8.981, 11.584], [2.33, 2.247, 10.763], [8.367, 8.827, 11.668], [6.914, 8.423, 12.284], [6.579, 4.957, 10.124], [4.493, 7.846, 12.251], [5.31, 4.784, 14.098], [2.401, 3.867, 10.808], [1.214, 5.666, 12.481], [2.347, 10.496, 7.439], [8.198, 1.549, 14.622], [4.578, 6.407, 7.917], [9.3, 3.545, 10.133], [-0.085, 3.923, 11.182], [6.211, 6.343, 10.837], [8.1, 4.595, 10.588], [7.896, 7.128, 8.085], [5.435, 1.147, 6.849], [3.135, 2.264, 6.341], [9.962, 4.317, 7.13], [8.772, 1.935, 10.258], [4.354, 2.448, 8.744], [2.32, 7.533, 7.828], [6.473, 6.124, 6.159], [8.878, 5.3, 6.406], [1.109, 0.936, 5.322], [4.034, 8.473, 9.588], [0.96, 6.769, 8.303], [9.624, 3.639, 8.576], [4.681, 8.892, 7.053], [5.628, 5.337, 7.31], [1.821, 1.879, 9.255], [3.78, 10.468, 5.243], [9.252, 7.603, 12.135], [0.821, 5.202, 18.365], [0.884, 10.032, 9.761], [4.844, 4.961, 22.278], [6.098, 1.459, 23.859], [7.512, 3.092, 18.914], [5.039, 1.451, 20.182], [7.567, 4.963, 22.464], [4.844, 1.459, 22.277], [4.806, -0.29, 24.234], [2.264, 6.724, 18.956], [4.805, 6.716, 24.234], [0.859, 3.326, 20.192], [3.717, 1.481, 18.683], [1.26, 1.022, 19.192], [-0.448, 3.211, 24.226], [8.683, 6.711, 22.752], [2.592, 9.713, 16.726], [8.871, 3.253, 20.587], [8.573, 4.937, 18.65], [2.706, -0.333, 18.724], [7.61, -0.226, 19.153], [6.1, 8.458, 23.859], [6.252, -0.304, 20.587], [2.319, 1.462, 22.474], [4.847, 8.456, 22.276], [8.681, 3.211, 22.751], [-0.448, -0.29, 24.226], [3.693, 6.693, 20.658], [7.568, 8.46, 22.466], [3.648, 3.145, 20.619], [6.162, 6.507, 19.923], [3.431, 6.714, 22.764], [8.873, 6.778, 20.48], [7.248, 6.709, 24.282], [1.993, 3.211, 24.286], [5.682, 4.28, 18.249], [4.805, 3.213, 24.234], [3.324, 4.952, 18.844], [7.246, 3.211, 24.278], [0.843, 8.46, 23.859], [8.811, 1.477, 18.764], [-0.449, 6.711, 24.226], [3.758, 8.314, 18.711], [1.011, 4.049, 15.241], [4.888, 4.929, 20.149], [6.186, 3.244, 20.405], [-0.316, 1.627, 20.185], [-0.406, 4.955, 22.27], [6.686, 6.244, 17.044], [0.845, 4.959, 23.858], [6.1, 4.961, 23.859], [1.305, 8.769, 19.177], [3.698, -0.32, 20.578], [6.385, 1.362, 18.648], [8.682, -0.288, 22.753], [2.316, 8.464, 22.473], [1.992, -0.288, 24.288], [2.317, 4.963, 22.472], [-0.409, 1.459, 22.272], [7.248, -0.29, 24.281], [3.432, -0.288, 22.765], [9.163, -0.245, 20.665], [7.784, 7.032, 18.589], [-0.288, 8.374, 20.232], [5.107, 8.347, 20.129], [3.433, 3.213, 22.762], [0.884, 6.642, 20.434], [2.372, 3.102, 18.878], [-0.233, 6.46, 14.76], [-0.407, 8.456, 22.271], [7.564, 1.46, 22.465], [0.845, 1.46, 23.858], [1.991, 6.711, 24.287], [-0.332, 5.006, 20.003], [2.017, 8.484, 16.06], [8.963, 8.723, 18.726], [9.504, 5.579, 12.617], [8.017, 0.073, 11.829], [9.808, 0.133, 14.343], [2.591, 8.066, 14.749], [0.475, 8.812, 15.867], [9.151, 6.999, 16.923], [6.183, 4.822, 16.896], [-0.162, 2.789, 17.001], [0.916, 1.493, 15.139], [-1.045, 4.755, 16.29], [2.132, 5.872, 14.412], [1.038, 2.697, 16.037], [8.688, 4.152, 14.206], [2.317, 2.736, 16.888], [7.639, 2.51, 12.309], [3.825, 4.866, 13.573], [5.108, 4.87, 15.799], [7.684, 1.418, 11.246], [6.376, 1.341, 10.407], [2.03, 7.185, 16.908], [6.498, 8.642, 18.617], [7.318, 3.793, 16.645]]}, "run_times": ["melt and quench of 2 cells with the learned potential PET-MAD, 64 runs (168 atoms): 2,026 to 5,715 s each on 4 vCPUs (AMD EPYC, Intel Xeon).", "r²SCAN relaxation in VASP, 127 runs (168 atoms): 1,042 to 12,945 s each on 16 vCPUs (AMD EPYC, Intel Xeon).", "HSE06 single point in VASP, 4 runs (168 atoms): 2,112 to 3,821 s each on 16 vCPUs (AMD EPYC)."]}